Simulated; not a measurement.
{"formula": "ScMgZr2", "space_group": "Pmm2", "property": "optical response and colour of a metal", "method": {"name": "r²SCAN", "program": "dft", "known_error": "In our tests on 21 metals, its reflectance near 633 nm missed the measured one by 4 percentage points in the median, but by 19 to 28 in copper, TiN and AuAl₂, and in an earlier test by 38 in VN."}, "notes": ["The spectrum is that of independent particles, without local fields or spin–orbit coupling. The free electrons' damping isn't calculated, but taken as 0.1 eV. The transitions between bands are smeared by 0.1 eV, and their lifetimes, which would smooth peaks and dips, are left out.", "A reflectance is a flat surface's at normal incidence, and the colour is that of its mirror reflection in daylight. They and ε are means over polarisations. The film is free-standing and has that mean ε, and the sunlight is AM1.5G. The sphere is far smaller than the wavelength, and a value for a range is a mean over photon energy. The dip is the lowest clear local minimum from 390 to 750 nm, and its place is only rough.", "The lowest plasmon is taken as the first energy at which ε₁ rises through zero with an ε₂ under 2, or under 5 if that zero is sharp. The strongest peak of energy loss can lie far higher. Over 8 eV ε₁ often grazes zero, so the plasmon can be many eV wide, and another zero could have counted. Its energy hasn't been tested against measurement."], "structure": {"cell": {"a": 3.24, "b": 4.419, "c": 6.537}, "sites": [["Sc", "1a", 0, 0, 0], ["Mg", "1d", 0.5, 0.5, 0.2582], ["Zr", "1a", 0, 0, 0.5236], ["Zr", "1d", 0.5, 0.5, 0.7448]], "relaxed_in": "r²SCAN", "starting_structure": "a calculated one from the Alexandria database"}, "values": {"unscreened_plasma_energy_of_free_electrons_eV": 2.74, "least_unscreened_plasma_energy_over_polarisations_eV": 1.92, "polarisation_of_plasmon_and_onset": "along a", "lowest_plasmon_eV": 14.27, "interband_onset_eV": null, "reflectance_percent": {"450 nm": 54, "550 nm": 57, "633 nm": 59, "650 nm": 61}, "permittivity_at_633_nm": {"ε1": -6.0, "ε2": 18}, "dip_in_reflectance": {"wavelength_nm": 440, "reflectance_percent": 54}, "interband_ε2": {"0.5 eV": 74, "0.75 eV": 48, "1 eV": 40, "1.25 eV": 39, "1.5 eV": 35, "2 eV": 18, "3 eV": 14, "5 eV": 5.1}, "plasmonic_quality_−ε1/ε2_at_633_nm": 0.33, "colour_CIELAB": {"L*": 80, "a*": 1, "b*": 2, "C*": 2}, "sunlight_absorbed_by_an_opaque_piece_percent": 38, "daylight_through_a_10_nm_film_percent": 24, "width_of_hyperbolic_range_eV": 0.0, "absorption_of_a_small_sphere_in_water_um2_per_um3": {"400 to 700 nm": 16, "700 to 1350 nm": 4.1}, "mean_interband_ε2_from_800_to_2500_nm": 45}, "ground_state": {"method": "r²SCAN", "program": "dft", "energy_above_hull_meV_per_atom": 78, "magnetic_order": "none"}, "notes_on_the_results": {"notes": ["The free electrons' plasma energy is 2.74 eV (3.6 along a, 2.4 along b and 1.9 along c). The plasmon is given for light polarised along a, where the crystal conducts best. That polarisation's ε₁ first rises through zero at 1.10 eV, but with an ε₂ of 34 that is too damped to count as a plasmon. The lowest zero that is sharp, or has little loss, is the plasmon at 14.27 eV. By axis, the lowest plasmons are: none under 8 eV (a zero at 1.10 eV is too damped) along a, none under 8 eV (a zero at 0.77 eV is too damped) along b and 6.61 eV (a zero at 0.13 eV is too damped) along c.", "Up to 8 eV, the mean ε₂ of the transitions between bands has a local peak of 4.8 at 6.9 eV. For light polarised along a, the ε₂ of the transitions between bands is already over 1 at 0.3 eV, the lowest energy that is looked at, so no onset is given. A clear window, in which it stays under 1 just above the plasmon, is looked for only where the plasmon lies under 5 eV.", "At 633 nm, depending on the polarisation, it reflects 62% along a, 60% along b and 56% along c, a contrast of 6 points.", "The absorption of a small sphere of it in water has no strong, clear peak between 0.5 and 5 eV, but rises to 105 μm² per μm³ by 5 eV. The sphere's plasmon needs ε₁ near −3.5 and a small ε₂.", "From 0.3 eV, the lowest energy that is looked at, to 1.09 eV, ε₁ is negative for one polarisation and positive for another, and that is the widest of several such stretches. But to count as hyperbolic it has to be larger in size than ε₂ in both, and no such range is 0.05 eV wide. Within that stretch it comes nearest at 0.30 eV, where ε is −71 + 141i along a, −16 + 140i along b and 49 + 104i along c."]}, "run_times": {"this_property": ["r²SCAN single point with independent-particle optics (4 atoms, 630 k-points, 315-point k-mesh for the optics, 65 bands, k·p interpolation between the k-points): 86 s on 4 vCPUs (Intel Xeon)."]}}